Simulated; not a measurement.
{"formula": "ZrTa5", "space_group": "Cmmm", "property": "electric field gradients and quadrupole couplings", "method": {"name": "r²SCAN", "program": "dft", "known_error": "In our tests on 74 crystals, 83 quadrupole couplings of various elements lay typically 10% from the measured ones, and within 25% four times in five, though small ones can be far off."}, "notes": ["The gradients are for atoms at rest. Vzz is the tensor's principal value of largest size. A coupling is the size of eQVzz/h, for the isotope's tabulated quadrupole moment Q (Stone, IAEA, INDC(NDS)-0833, 2021). A site's number counts its element's sites in the structure's order.", "Spin–orbit coupling is left out, which can move the gradients at and beside Ta. In our tests it moved some heavy elements' by next to nothing, and Bi's in Bi₂Se₃ by over half."], "caution": "Some of these results are doubtful; see the notes after them.", "structure": {"cell": {"a": 3.333, "b": 14.181, "c": 4.759}, "sites": [["Zr", "2a", 0, 0, 0], ["Ta", "2c", 0.5, 0, 0.5], ["Ta", "4i", 0, 0.3276, 0], ["Ta", "4j", 0, 0.168, 0.5]], "relaxed_in": "r²SCAN", "starting_structure": "a calculated one from the Alexandria database"}, "values": {"sites": {"Zr": {"Vzz_1e21_V_per_m2": 3.84, "asymmetry": 0.28, "isotope": "91Zr", "quadrupole_coupling_size_MHz": 16.3, "highest_NQR_line_MHz": 4.83}, "Ta1": {"Vzz_1e21_V_per_m2": 16.4, "asymmetry": 0.86, "Vzz_axis": "along c", "isotope": "181Ta", "quadrupole_coupling_size_MHz": 1258, "highest_NQR_line_MHz": 248}, "Ta2": {"Vzz_1e21_V_per_m2": 10.3, "asymmetry": 0.57, "Vzz_axis": "along b", "isotope": "181Ta", "quadrupole_coupling_size_MHz": 792, "highest_NQR_line_MHz": 164}, "Ta3": {"Vzz_1e21_V_per_m2": 2.15, "asymmetry": 0.97, "isotope": "181Ta", "quadrupole_coupling_size_MHz": 165, "highest_NQR_line_MHz": 31.7}}}, "ground_state": {"method": "r²SCAN", "program": "dft", "energy_above_hull_meV_per_atom": 107, "magnetic_order": "none"}, "notes_on_the_results": {"notes": ["At Ta3, a coarser mesh of k-points changes the gradient by 7%.", "By Löwdin's projections, Ta1's d orbitals hold 4.13 electrons, and dxy + dx²−y² − (dxz + dyz)/2 − dz² is 0.00, with z along the axis of Vzz; Ta2's d orbitals hold 4.13 electrons, and dxy + dx²−y² − (dxz + dyz)/2 − dz² is −0.01, with z along the axis of Vzz; Ta3's d orbitals hold 4.10 electrons, and dxy + dx²−y² − (dxz + dyz)/2 − dz² is −0.02, with z along the axis of Vzz. These counts move charge from anions to cations, so they compare only between sites with like neighbours, and to about 0.03 electron. A positive imbalance makes Vzz more positive, but uneven p orbitals, which aren't counted, often outweigh it.", "At Zr, a coarser mesh of k-points may change the gradient by up to a quarter, or by 0.04 × 10²¹ V/m² where it is small.", "Where the asymmetry is near 1, Vzz's sign and axis say little."]}, "run_times": {"this_property": ["r²SCAN single point with electric field gradients, 2 runs (6 atoms): 12 s (1,760 k-points) and 19 s (3,600 k-points) on 16 vCPUs (Intel Xeon).", "r²SCAN single point (6 atoms, 864 k-points): 31 s on 4 vCPUs (Intel Xeon).", "Together these used 10 vCPU-minutes."]}}